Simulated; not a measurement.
{"material": "amorphous SiO₂/largely crystalline HfO₂ with an oxide layer of 75% Mo and 25% Te", "family": "dipole layers between amorphous silica and largely crystalline hafnia", "design": {"dopant": "Te", "codopant": "Mo", "share": 75}, "added_cations_1e14_per_cm2": {"Mo": 5.44, "Te": 1.81}, "method": "Learned potentials made this structure. NEP89 quenched the two films, and PET-MAD relaxed them, and then, with every mass set to 25 u, melted the middle of the stack at 5000 K, held it at 3200 K for 4.5 ps, cooled it to 1400 K in 9 ps and then to 100 K, and relaxed it. r²SCAN at 500 eV (PAW, Γ point, dipole correction) then relaxed it for up to 12 steps, towards 0.12 eV/Å. Atoms tagged 0 stayed where the potentials put them, and those tagged 2 moved as one body. The undoped stacks' and crystalline oxides' values were calculated beforehand in the DFT code, with the same PAW files. A threshold shift is the vacuum step of a blank, which is the same stack with a layer of HfO₂, less this stack's.", "check_against_measurements": "This method missed its check: for six elements, differences between mean shifts were 0.32 V off, where 0.25 was allowed and predicting no change gives 0.44. That supports a large change's direction, and not its size. The other quantities are unchecked. No measured shift was compared for Mo. No measured shift was compared for Te.", "limits": "There is no silicon channel, gate metal or fixed charge, and the layer was put at the interface by hand. The potentials have no explicit long-range electrostatics. PET-MAD's energies favour large dipoles more than r²SCAN's do, so it probably exaggerates differences between layers. The slab's free faces can set its gap. The melt's height is fixed by an assumed volume for each oxide, which the added thickness mostly repeats.", "note": "This is one small glass. Its step scatters from glass to glass by 0.6 to 1.2 V, depending on the layer, so only the mean of many is a prediction. A state's shares are as the DFT code divides it among the atoms, and another division would give other shares.", "zero_of_the_shifts": "The blank only adds HfO₂ to HfO₂, which should shift nothing, yet its vacuum step lies 0.26 ± 0.05 V from that of the stack with no layer, for an unknown cause. So the zero of these shifts is unsure by about that much, and those from the blank were mostly more negative than the measured ones.", "threshold_shift_of_all_cells_V": {"mean": -0.479, "standard_error": 0.072, "cells": 123, "mean_from_the_stack_with_no_layer": -0.195}, "r2SCAN": {"vacuum_step_hafnia_less_silica_eV": -1.68, "slab_gap_eV": 3.202, "highest_filled_state_shares": {"O": 0.92, "Si": 0.0, "Hf": 0.0, "Mo": 0.01, "Te": 0.06}, "lowest_empty_state_shares": {"O": 0.4, "Si": 0.0, "Hf": 0.02, "Mo": 0.53, "Te": 0.04}, "threshold_shift_V": 0.035, "largest_force_left_eV_per_angstrom": 0.095, "dopants": {"Mo": {"effective_coordination_number": 3.7, "oxygen_bond_angstrom": 1.773, "share_of_its_oxygens_on_Si": 0.14, "share_of_its_oxygens_on_Hf": 0.23}, "Te": {"effective_coordination_number": 2.94, "oxygen_bond_angstrom": 1.886, "share_of_its_oxygens_on_Si": 0.17, "share_of_its_oxygens_on_Hf": 0.33}}, "Si_O_Si_bridges": 46, "oxygens_on_one_Si": 4, "O_O_bonds": 0}, "structure_from_the_learned_potentials": {"cell_angstrom": [10.5, 10.5, 31.0], "elements": "O Si Si O O Si Si O O Si O O Si O O O O O Si O O O O O O O O O Si O O Si O O O Si Si O O O Si O O O Si O O Si O O Si Si Si O Si O O O O Si O O Si Si Si O Si Si O O O O O O Hf O Hf Hf O O O O Hf Hf O Hf O O O O O O Hf Hf O O Hf Hf O O Hf O O Hf Hf O O O O Hf Hf O O Hf O O Hf O O O O O Hf O O Hf O Hf O Hf O O O O Hf O O O Hf O O O O Hf O O Mo O O O O Mo O O O O O O Te O O O Mo Mo O Mo O O O O Te Mo O O", "tags": "011101000001011010001111010101010000000011110111101000111001010111011001112211222121221112221211221122122221111211211122121212111222221211221121111111111111111111111111111111", "positions_angstrom": [[0.079, 10.281, 7.846], [5.821, 1.624, 11.502], [7.468, 5.671, 10.768], [0.678, 3.807, 10.025], [1.404, 2.57, 7.642], [6.914, 3.292, 9.258], [5.028, 10.358, 7.21], [2.867, 2.865, 5.532], [10.083, 4.404, 7.866], [9.795, 4.608, 6.254], [2.537, 8.238, 8.614], [5.768, 2.542, 10.149], [1.362, 2.436, 6.021], [1.989, 1.961, 19.664], [4.915, 0.271, 11.256], [9.0, 10.304, 5.687], [8.831, 4.985, 11.369], [5.268, 10.115, 8.789], [1.043, 3.939, 8.442], [8.203, 4.44, 5.903], [8.751, 9.108, 9.195], [8.023, 7.062, 10.264], [9.837, 2.737, 11.992], [0.738, 8.987, 10.255], [4.459, 1.349, 6.907], [9.641, 0.739, 10.322], [0.972, 0.906, 5.63], [4.638, 8.07, 10.557], [0.024, 10.211, 6.208], [0.857, 5.034, 12.281], [4.045, 9.175, 6.677], [4.267, 1.73, 14.039], [6.815, 3.069, 7.686], [0.403, 8.743, 5.687], [2.076, 5.134, 8.047], [9.358, 0.05, 8.898], [3.682, 5.298, 8.269], [0.218, 3.483, 5.494], [10.279, 6.094, 5.804], [7.656, 1.917, 5.567], [4.579, 6.476, 11.014], [1.08, 7.682, 12.548], [5.133, 2.309, 12.788], [5.636, 5.309, 16.638], [0.621, 7.326, 6.427], [4.119, 5.486, 9.808], [7.426, 1.403, 11.818], [5.362, 9.516, 10.307], [6.849, 9.324, 10.88], [2.228, 7.192, 6.217], [0.35, 8.956, 11.834], [4.264, 2.882, 6.378], [7.805, 0.562, 6.432], [8.265, 0.832, 7.977], [8.79, 1.895, 11.082], [1.775, 1.512, 16.004], [6.909, 4.879, 9.481], [6.435, 10.212, 6.428], [4.238, 3.925, 7.635], [1.692, 6.357, 11.83], [4.31, 6.599, 7.516], [1.352, 6.513, 10.243], [3.308, 7.849, 7.226], [10.288, 4.187, 11.378], [1.15, 7.786, 9.263], [8.336, 2.812, 9.834], [7.058, 3.302, 6.115], [8.232, 8.587, 10.616], [3.315, 6.346, 12.06], [5.545, 3.432, 5.498], [0.199, 7.421, 8.012], [0.125, 0.304, 17.966], [7.05, 7.258, 21.614], [4.231, 5.464, 20.022], [4.245, 3.751, 23.98], [0.363, 3.754, 25.455], [5.905, 8.924, 21.408], [3.274, 7.368, 20.011], [5.66, 5.506, 23.498], [3.13, 5.501, 23.692], [2.805, 0.25, 25.503], [1.801, 3.924, 21.199], [6.908, 2.0, 25.081], [0.571, 5.541, 21.421], [8.382, 5.501, 23.693], [6.909, 8.999, 25.081], [4.42, 8.061, 15.752], [4.286, 7.42, 18.184], [10.194, 0.54, 14.795], [8.054, 7.249, 25.505], [5.614, 3.754, 25.453], [5.658, 2.004, 23.495], [3.431, 3.593, 19.996], [1.66, 8.998, 25.082], [9.766, 0.396, 21.85], [9.736, 5.424, 19.961], [1.659, 5.5, 25.083], [4.246, 7.251, 23.982], [9.52, 9.083, 20.104], [9.458, 7.367, 18.193], [1.659, 2.0, 25.081], [0.363, 0.254, 25.454], [2.006, 9.492, 14.936], [9.496, 3.751, 23.981], [9.495, 7.252, 23.981], [0.363, 7.255, 25.457], [0.408, 2.005, 23.497], [1.752, 0.303, 21.606], [9.774, 3.734, 21.869], [8.508, 7.146, 20.065], [5.842, 5.505, 21.354], [3.132, 9.0, 23.693], [4.522, 3.662, 21.796], [8.412, 3.778, 20.127], [8.055, 0.249, 25.503], [1.657, 6.361, 18.934], [8.638, 0.419, 20.177], [7.008, 3.755, 21.619], [2.804, 7.248, 25.505], [3.131, 2.002, 23.692], [7.091, 0.098, 21.43], [8.381, 9.001, 23.693], [3.229, 0.216, 20.195], [2.805, 3.75, 25.506], [6.957, 8.524, 19.381], [9.495, 0.252, 23.98], [4.546, 0.245, 21.88], [5.937, 1.95, 21.375], [4.535, 1.895, 19.929], [4.244, 0.251, 23.98], [5.613, 0.255, 25.454], [0.41, 5.505, 23.498], [8.381, 2.002, 23.691], [5.612, 7.254, 25.456], [0.62, 8.984, 21.368], [0.41, 9.004, 23.497], [4.502, 7.285, 21.794], [7.2, 5.502, 19.805], [6.91, 5.5, 25.082], [5.66, 9.004, 23.498], [1.777, 7.159, 21.504], [9.622, 3.282, 15.425], [8.055, 3.75, 25.505], [0.663, 2.092, 21.375], [9.234, 8.811, 11.873], [6.049, 5.996, 11.577], [1.289, 0.408, 14.261], [9.748, 7.232, 21.816], [3.675, 3.658, 17.919], [0.915, 10.295, 12.511], [6.838, 7.649, 16.702], [6.274, 6.572, 15.03], [4.495, 2.775, 15.275], [7.804, 5.938, 14.705], [4.514, 9.108, 19.953], [6.2, 8.149, 13.889], [7.312, 1.996, 19.811], [0.18, 5.711, 16.492], [4.416, 8.924, 14.13], [5.552, 10.06, 17.46], [2.92, 0.278, 18.088], [4.876, 0.269, 14.525], [4.207, 4.295, 16.322], [5.75, 8.439, 17.88], [2.898, 5.203, 15.781], [9.957, 4.036, 16.882], [1.971, 9.019, 19.839], [0.768, 3.18, 17.751], [9.795, 2.082, 19.922], [5.159, 5.544, 14.218], [0.684, 7.247, 17.555], [1.504, 1.289, 17.729], [2.709, 1.586, 13.624], [8.554, 3.902, 17.951]]}, "structure_after_r2SCAN": {"cell_angstrom": [10.5, 10.5, 31.0], "elements": "O Si Si O O Si Si O O Si O O Si O O O O O Si O O O O O O O O O Si O O Si O O O Si Si O O O Si O O O Si O O Si O O Si Si Si O Si O O O O Si O O Si Si Si O Si Si O O O O O O Hf O Hf Hf O O O O Hf Hf O Hf O O O O O O Hf Hf O O Hf Hf O O Hf O O Hf Hf O O O O Hf Hf O O Hf O O Hf O O O O O Hf O O Hf O Hf O Hf O O O O Hf O O O Hf O O O O Hf O O Mo O O O O Mo O O O O O O Te O O O Mo Mo O Mo O O O O Te Mo O O", "tags": "011101000001011010001111010101010000000011110111101000111001010111011001112211222121221112221211221122122221111211211122121212111222221211221121111111111111111111111111111111", "positions_angstrom": [[0.079, 10.281, 7.846], [5.792, 1.636, 11.508], [7.438, 5.671, 10.765], [0.67, 3.812, 10.025], [1.404, 2.57, 7.642], [6.898, 3.279, 9.258], [5.028, 10.358, 7.21], [2.867, 2.865, 5.532], [10.083, 4.404, 7.866], [9.795, 4.608, 6.254], [2.537, 8.238, 8.614], [5.749, 2.512, 10.129], [1.362, 2.436, 6.021], [1.875, 2.289, 19.754], [4.912, 0.263, 11.279], [9.0, 10.304, 5.687], [8.81, 4.996, 11.362], [5.268, 10.115, 8.789], [1.043, 3.939, 8.442], [8.203, 4.44, 5.903], [8.77, 9.096, 9.177], [7.975, 7.05, 10.214], [9.82, 2.748, 11.989], [0.763, 9.016, 10.27], [4.459, 1.349, 6.907], [9.61, 0.731, 10.336], [0.972, 0.906, 5.63], [4.62, 8.083, 10.574], [0.024, 10.211, 6.208], [0.831, 5.046, 12.284], [4.045, 9.175, 6.677], [4.167, 1.922, 14.032], [6.815, 3.069, 7.686], [0.403, 8.743, 5.687], [2.076, 5.134, 8.047], [9.358, 0.05, 8.898], [3.682, 5.298, 8.269], [0.218, 3.483, 5.494], [10.279, 6.094, 5.804], [7.656, 1.917, 5.567], [4.556, 6.485, 11.02], [1.079, 7.705, 12.567], [5.075, 2.369, 12.757], [5.469, 5.558, 16.696], [0.621, 7.326, 6.427], [4.103, 5.495, 9.811], [7.396, 1.426, 11.836], [5.358, 9.518, 10.308], [6.854, 9.325, 10.854], [2.228, 7.192, 6.217], [0.337, 8.967, 11.842], [4.264, 2.882, 6.378], [7.805, 0.562, 6.432], [8.265, 0.832, 7.977], [8.766, 1.899, 11.09], [1.681, 1.791, 15.997], [6.87, 4.861, 9.497], [6.435, 10.212, 6.428], [4.238, 3.925, 7.635], [1.667, 6.372, 11.839], [4.31, 6.599, 7.516], [1.317, 6.534, 10.255], [3.308, 7.849, 7.226], [10.27, 4.198, 11.367], [1.143, 7.805, 9.266], [8.322, 2.81, 9.837], [7.058, 3.302, 6.115], [8.224, 8.565, 10.583], [3.289, 6.352, 12.059], [5.545, 3.432, 5.498], [0.199, 7.421, 8.012], [0.079, 0.639, 17.979], [6.93, 7.601, 21.691], [4.098, 5.789, 20.095], [4.127, 4.089, 24.07], [0.245, 4.092, 25.544], [5.782, 9.264, 21.497], [3.155, 7.704, 20.092], [5.542, 5.844, 23.587], [3.013, 5.839, 23.782], [2.687, 0.588, 25.592], [1.676, 4.27, 21.262], [6.791, 2.338, 25.17], [0.448, 5.875, 21.518], [8.264, 5.84, 23.782], [6.792, 9.338, 25.17], [4.22, 8.291, 15.788], [4.147, 7.74, 18.259], [10.087, 0.954, 14.705], [7.936, 7.588, 25.594], [5.496, 4.092, 25.542], [5.54, 2.342, 23.584], [3.306, 3.917, 20.055], [1.542, 9.337, 25.171], [9.641, 0.741, 21.937], [9.619, 5.768, 20.049], [1.542, 5.838, 25.172], [4.128, 7.589, 24.071], [9.413, 9.428, 20.189], [9.351, 7.719, 18.28], [1.541, 2.338, 25.17], [0.246, 0.592, 25.543], [1.784, 9.766, 15.057], [9.379, 4.089, 24.07], [9.378, 7.591, 24.07], [0.245, 7.594, 25.546], [0.291, 2.343, 23.586], [1.63, 0.642, 21.692], [9.652, 4.068, 21.95], [8.397, 7.478, 20.148], [5.714, 5.839, 21.433], [3.014, 9.338, 23.782], [4.39, 3.996, 21.874], [8.29, 4.114, 20.22], [7.937, 0.588, 25.592], [1.539, 6.711, 18.986], [8.518, 0.752, 20.274], [6.88, 4.101, 21.709], [2.686, 7.586, 25.594], [3.013, 2.341, 23.781], [6.966, 0.429, 21.521], [8.263, 9.34, 23.782], [3.11, 0.557, 20.267], [2.688, 4.088, 25.595], [6.842, 8.858, 19.446], [9.377, 0.59, 24.069], [4.421, 0.578, 21.961], [5.813, 2.289, 21.466], [4.425, 2.235, 20.014], [4.127, 0.59, 24.069], [5.495, 0.593, 25.543], [0.293, 5.844, 23.587], [8.264, 2.34, 23.78], [5.495, 7.592, 25.545], [0.506, 9.326, 21.456], [0.292, 9.342, 23.586], [4.377, 7.626, 21.873], [7.077, 5.84, 19.894], [6.792, 5.838, 25.171], [5.542, 9.342, 23.587], [1.654, 7.488, 21.574], [9.467, 3.634, 15.519], [7.938, 4.088, 25.594], [0.547, 2.43, 21.446], [9.226, 8.76, 11.843], [6.027, 6.006, 11.586], [1.17, 0.64, 14.222], [9.628, 7.575, 21.903], [3.557, 3.877, 17.944], [0.824, 10.323, 12.554], [6.656, 7.905, 16.772], [6.094, 6.832, 15.103], [4.368, 3.023, 15.222], [7.629, 6.236, 14.756], [4.409, 9.439, 20.014], [5.998, 8.406, 13.951], [7.196, 2.339, 19.922], [0.04, 6.062, 16.586], [4.214, 9.139, 14.173], [5.393, 10.328, 17.479], [2.845, 0.636, 18.161], [4.712, 0.461, 14.584], [4.072, 4.51, 16.337], [5.622, 8.736, 17.972], [2.749, 5.423, 15.85], [9.853, 4.37, 16.969], [1.859, 9.36, 19.93], [0.7, 3.509, 17.788], [9.683, 2.407, 19.992], [5.0, 5.778, 14.292], [0.566, 7.596, 17.624], [1.44, 1.635, 17.727], [2.609, 1.774, 13.587], [8.467, 4.226, 18.051]]}, "run_times": ["melt and quench of 2 cells with the learned potential PET-MAD, 64 runs (174 atoms): 2,649 to 7,517 s each on 4 vCPUs (AMD EPYC, Intel Xeon).", "r²SCAN relaxation, 128 runs (174 atoms): 119 to 996 s each on 16 vCPUs (AMD EPYC, Intel Xeon).", "HSE06 single point, 4 runs (174 atoms): 611 to 1,104 s each on 16 vCPUs (AMD EPYC, Intel Xeon)."]}